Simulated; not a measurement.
{"formula": "AlZrSbO6", "space_group": "P4_2nm", "property": "elastic stiffness", "method": {"name": "r²SCAN, from the stresses under strains of about 1% with the atoms relaxed, at 0 K", "program": "dft", "known_error": "In our tests of r²SCAN on semiconductors and insulators without moments, the bulk modulus was typically 6% from the measured one (167 crystals), and the shear modulus 4%, mostly too high (57)."}, "notes": ["The constants are the independent ones, in Voigt's notation, with x along a and y in the plane of a and b.", "The first three moduli are a polycrystal's, as Hill's means of Reuss's and Voigt's bounds, and they give the sound speeds and the Debye temperature. The hydrostatic bulk modulus is a single crystal's, in the limit of zero pressure. The minimum conductivity is Cahill's estimate of what vibrations alone would carry in the same solid fully disordered, at high temperature, and isn't the crystal's.", "An elastically stable crystal can still have unstable vibrations.", "The values leave out spin–orbit coupling.", "The remaining notes are on the crystal's structure and ground state.", "The gap in r²SCAN is typically 20 to 30% too narrow, by our tests."], "structure": {"cell": {"a": 4.658, "c": 9.209}, "sites": [["Al", "2a", 0, 0, 0], ["Zr", "2a", 0, 0, 0.3315], ["Sb", "2a", 0, 0, 0.6663], ["O", "4c", 0.1839, 0.1839, 0.8373], ["O", "4c", 0.1973, 0.1973, 0.1557], ["O", "4c", 0.2049, 0.2049, 0.5073]], "relaxed_in": "r²SCAN", "starting_structure": "a calculated one from the Alexandria database"}, "values": {"bulk_modulus_GPa": 216, "shear_modulus_GPa": 114, "young_modulus_GPa": 291, "poisson_ratio": 0.28, "elastically_stable": true, "elastic_constants_GPa": {"C11": 289, "C12": 177, "C13": 144, "C33": 458, "C44": 112, "C66": 207}, "density_g_per_cm3": 5.59, "hydrostatic_bulk_modulus_GPa": 213, "bulk_modulus_bounds_GPa": [213, 218], "shear_modulus_bounds_GPa": [104, 124], "universal_anisotropy_index": 1.0, "bulk_over_shear_modulus": 1.89, "young_moduli_along_x_y_z_GPa": [172, 172, 369], "linear_compressibilities_along_x_y_z_per_TPa": [1.83, 1.83, 1.03], "longitudinal_sound_speed_km_per_s": 8.11, "transverse_sound_speed_km_per_s": 4.52, "mean_sound_speed_km_per_s": 5.03, "debye_temperature_K": 671, "minimum_lattice_thermal_conductivity_W_per_m_K": 1.9}, "ground_state": {"method": "r²SCAN", "program": "dft", "energy_above_hull_meV_per_atom": 60, "magnetic_order": "none"}, "run_times": {"this_property": ["r²SCAN relaxation in a fixed cell for the elastic constants, 5 runs (18 atoms, 100 k-points): from 11 s (4 steps) to 27 s (6 steps) on 16 vCPUs (AMD EPYC), summing to 88 s."]}}